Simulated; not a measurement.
{"material": "amorphous SiO₂/largely crystalline HfO₂ with an oxide layer of 75% Ba and 25% Ga", "family": "dipole layers between amorphous silica and largely crystalline hafnia", "design": {"dopant": "Ba", "codopant": "Ga", "share": 25}, "added_cations_1e14_per_cm2": {"Ba": 5.44, "Ga": 1.81}, "method": "Learned potentials made this structure. NEP89 quenched the two films, and PET-MAD relaxed them, and then, with every mass set to 25 u, melted the middle of the stack at 5000 K, held it at 3200 K for 4.5 ps, cooled it to 1400 K in 9 ps and then to 100 K, and relaxed it. r²SCAN at 500 eV (PAW, Γ point, dipole correction) then relaxed it for up to 12 steps, towards 0.12 eV/Å. Atoms tagged 0 stayed where the potentials put them, and those tagged 2 moved as one body. The undoped stacks' and crystalline oxides' values were calculated beforehand in the DFT code, with the same PAW files. A threshold shift is the vacuum step of a blank, which is the same stack with a layer of HfO₂, less this stack's.", "check_against_measurements": "This method missed its check: for six elements, differences between mean shifts were 0.32 V off, where 0.25 was allowed and predicting no change gives 0.44. That supports a large change's direction, and not its size. The other quantities are unchecked. No measured shift was compared for Ba. No measured shift was compared for Ga.", "limits": "There is no silicon channel, gate metal or fixed charge, and the layer was put at the interface by hand. The potentials have no explicit long-range electrostatics. PET-MAD's energies favour large dipoles more than r²SCAN's do, so it probably exaggerates differences between layers. The slab's free faces can set its gap. The melt's height is fixed by an assumed volume for each oxide, which the added thickness mostly repeats.", "note": "This is one small glass. Its step scatters from glass to glass by 0.6 to 1.2 V, depending on the layer, so only the mean of many is a prediction. A state's shares are as the DFT code divides it among the atoms, and another division would give other shares.", "zero_of_the_shifts": "The blank only adds HfO₂ to HfO₂, which should shift nothing, yet its vacuum step lies 0.26 ± 0.05 V from that of the stack with no layer, for an unknown cause. So the zero of these shifts is unsure by about that much, and those from the blank were mostly more negative than the measured ones.", "threshold_shift_of_all_cells_V": {"mean": -0.986, "standard_error": 0.088, "cells": 128, "mean_from_the_stack_with_no_layer": -0.721}, "r2SCAN": {"vacuum_step_hafnia_less_silica_eV": 0.263, "slab_gap_eV": 3.349, "highest_filled_state_shares": {"Si": 0.0, "O": 0.95, "Hf": 0.04, "Ga": 0.0, "Ba": 0.0}, "lowest_empty_state_shares": {"Si": 0.14, "O": 0.61, "Hf": 0.03, "Ga": 0.0, "Ba": 0.22}, "threshold_shift_V": -2.058, "largest_force_left_eV_per_angstrom": 0.287, "dopants": {"Ba": {"effective_coordination_number": 5.75, "oxygen_bond_angstrom": 2.719, "share_of_its_oxygens_on_Si": 0.27, "share_of_its_oxygens_on_Hf": 0.79}, "Ga": {"effective_coordination_number": 4.23, "oxygen_bond_angstrom": 1.878, "share_of_its_oxygens_on_Si": 0.11, "share_of_its_oxygens_on_Hf": 0.89}}, "Si_O_Si_bridges": 45, "oxygens_on_one_Si": 6, "O_O_bonds": 0}, "structure_from_the_learned_potentials": {"cell_angstrom": [10.5, 10.5, 29.0], "elements": "Si O O Si O O Si O O O O O O O O O O O Si Si O Si O O O O Si Si O O Si O O Si Si O Si O Si Si O O O O Si Si O O O O O O O Si Si O O O Si Si Si O O Si O O O Si O O O Si O O O O Hf O O O O Hf O O O O Hf O O O O O O Hf O Hf O O Hf O O O O Hf Hf Hf Hf Hf O Hf Hf Hf Hf O Hf Hf Hf O Hf O O O O Hf O Hf O O O O O O O O O O Hf O O Hf O Hf O O O O O Ga O O O Ba Ba Ba Ba Ba O Ga O O Ba", "tags": "00100110100011011001000010011011101100100111100001101101110010010111010111121121111211222212122221221222112121112122112211122111221212221122211211111111111111111", "positions_angstrom": [[9.808, 4.388, 5.84], [6.827, 3.411, 7.634], [9.275, 6.577, 12.039], [0.954, 9.727, 6.288], [6.502, 7.398, 5.292], [4.788, 6.642, 9.832], [2.949, 4.486, 8.959], [2.878, 5.903, 8.196], [8.535, 7.537, 9.641], [0.759, 0.532, 5.302], [5.803, 4.938, 5.844], [9.678, 7.114, 7.296], [4.976, 5.477, 12.15], [4.398, 0.709, 11.301], [9.866, 4.404, 7.455], [3.546, 8.575, 8.906], [9.926, 0.981, 11.542], [4.779, 7.23, 7.129], [6.358, 0.833, 6.276], [8.617, 0.241, 10.97], [8.28, 4.0, 5.446], [10.03, 7.358, 5.733], [0.396, 3.266, 5.348], [7.738, 0.859, 7.175], [6.284, 4.406, 10.063], [0.888, 8.255, 5.607], [6.811, 3.658, 6.038], [9.786, 6.872, 10.548], [2.286, 9.789, 11.061], [4.859, 0.7, 6.992], [0.014, 4.185, 8.942], [2.992, 7.281, 11.787], [5.643, 2.903, 12.095], [3.263, 0.778, 7.426], [5.816, 3.406, 8.886], [3.035, 4.845, 10.553], [3.914, 7.117, 8.472], [10.159, 9.804, 7.31], [5.743, 1.614, 11.162], [6.037, 6.415, 6.487], [4.265, 3.652, 8.453], [0.233, 3.087, 12.798], [5.873, 1.921, 9.562], [1.562, 3.771, 8.661], [3.907, 6.103, 11.112], [0.844, 1.93, 6.153], [7.196, 6.24, 7.646], [6.655, 10.052, 5.295], [10.175, 5.834, 5.166], [1.857, 1.885, 11.032], [10.26, 5.575, 9.724], [2.39, 1.992, 6.716], [0.587, 7.834, 10.628], [2.872, 0.708, 10.615], [7.415, 8.677, 5.689], [8.677, 9.341, 11.74], [10.097, 3.063, 10.069], [3.222, 0.876, 9.036], [9.21, 0.554, 7.822], [8.287, 7.394, 8.064], [0.312, 2.361, 11.394], [6.299, 2.237, 5.431], [8.869, 8.301, 5.045], [1.744, 8.378, 11.629], [10.222, 1.77, 7.352], [7.543, 4.665, 12.336], [7.102, 0.759, 11.408], [6.118, 4.412, 11.692], [7.6, 8.695, 7.331], [8.763, 0.244, 9.355], [2.43, 9.941, 6.956], [8.158, 5.98, 13.088], [6.444, 0.166, 20.318], [6.814, 7.906, 19.353], [6.341, 5.502, 20.261], [6.351, 9.06, 23.944], [8.442, 4.446, 16.367], [7.206, 2.89, 16.521], [2.853, 9.063, 23.946], [2.514, 9.432, 16.554], [8.517, 6.667, 17.096], [7.391, 7.105, 15.502], [5.541, 2.704, 18.902], [4.598, 6.658, 21.942], [6.441, 5.347, 16.022], [4.49, 0.148, 14.959], [4.596, 2.66, 23.518], [9.849, 6.622, 23.903], [1.1, 9.382, 22.133], [2.85, 3.808, 23.955], [1.136, 6.585, 18.058], [6.347, 1.367, 23.889], [4.916, 10.339, 18.16], [2.85, 10.497, 22.412], [1.092, 1.412, 21.933], [6.352, 10.498, 22.416], [4.596, 1.407, 21.932], [6.976, 7.01, 13.454], [9.851, 0.002, 22.419], [9.851, 9.065, 23.95], [9.706, 0.142, 20.331], [4.601, 9.38, 22.127], [8.1, 1.411, 21.936], [4.601, 7.914, 23.522], [8.151, 9.428, 19.752], [4.771, 1.134, 19.705], [1.097, 2.66, 23.523], [9.768, 9.516, 13.428], [6.344, 3.809, 23.945], [1.082, 0.833, 19.735], [8.169, 6.197, 19.469], [3.134, 0.989, 16.111], [8.102, 7.914, 23.523], [4.444, 7.795, 18.095], [6.348, 5.248, 22.422], [2.848, 5.249, 22.428], [0.963, 7.153, 19.875], [8.777, 5.596, 14.528], [1.1, 7.916, 23.528], [9.848, 1.369, 23.893], [7.849, 9.983, 17.912], [9.912, 5.536, 20.325], [3.019, 0.166, 20.351], [9.85, 5.252, 22.429], [8.103, 6.66, 21.94], [3.058, 9.294, 18.505], [9.465, 7.919, 19.567], [2.744, 5.395, 20.315], [8.1, 4.134, 22.136], [8.104, 9.383, 22.13], [0.262, 2.38, 19.022], [2.85, 6.621, 23.899], [8.833, 8.548, 14.777], [2.846, 1.367, 23.884], [1.099, 4.135, 22.141], [6.353, 6.618, 23.893], [4.39, 6.39, 19.685], [2.885, 7.906, 20.014], [4.595, 4.131, 22.13], [8.098, 2.662, 23.522], [9.847, 3.811, 23.955], [5.431, 3.844, 17.183], [2.651, 1.121, 18.199], [1.096, 6.663, 21.945], [8.289, 4.546, 18.345], [1.066, 9.407, 18.965], [4.045, 2.823, 16.311], [0.108, 2.288, 14.513], [9.524, 0.737, 14.284], [1.655, 1.502, 15.01], [10.037, 3.411, 15.827], [8.256, 2.409, 19.545], [3.907, 8.263, 14.867], [10.395, 8.508, 16.906], [6.992, 0.572, 15.548], [1.752, 4.105, 17.958], [1.112, 8.679, 13.089], [6.031, 8.822, 17.906], [6.18, 8.536, 16.085], [4.292, 5.134, 18.124], [5.744, 9.399, 9.432]]}, "structure_after_r2SCAN": {"cell_angstrom": [10.5, 10.5, 29.0], "elements": "Si O O Si O O Si O O O O O O O O O O O Si Si O Si O O O O Si Si O O Si O O Si Si O Si O Si Si O O O O Si Si O O O O O O O Si Si O O O Si Si Si O O Si O O O Si O O O Si O O O O Hf O O O O Hf O O O O Hf O O O O O O Hf O Hf O O Hf O O O O Hf Hf Hf Hf Hf O Hf Hf Hf Hf O Hf Hf Hf O Hf O O O O Hf O Hf O O O O O O O O O O Hf O O Hf O Hf O O O O O Ga O O O Ba Ba Ba Ba Ba O Ga O O Ba", "tags": "00100110100011011001000010011011101100100111100001101101110010010111010111121121111211222212122221221222112121112122112211122111221212221122211211111111111111111", "positions_angstrom": [[9.808, 4.388, 5.84], [6.827, 3.411, 7.634], [9.27, 6.29, 11.846], [0.954, 9.727, 6.288], [6.502, 7.398, 5.292], [4.717, 6.386, 9.827], [2.929, 4.458, 8.9], [2.878, 5.903, 8.196], [8.568, 7.492, 9.643], [0.759, 0.532, 5.302], [5.803, 4.938, 5.844], [9.678, 7.114, 7.296], [4.902, 5.324, 12.142], [4.38, 0.533, 11.235], [9.866, 4.404, 7.455], [3.794, 8.548, 9.107], [9.779, 1.13, 11.696], [4.779, 7.23, 7.129], [6.358, 0.833, 6.276], [8.628, 0.258, 10.955], [8.28, 4.0, 5.446], [10.03, 7.358, 5.733], [0.396, 3.266, 5.348], [7.738, 0.859, 7.175], [6.313, 4.316, 10.087], [0.888, 8.255, 5.607], [6.811, 3.658, 6.038], [9.852, 6.785, 10.466], [2.261, 9.669, 10.987], [4.859, 0.7, 6.992], [0.062, 4.14, 8.9], [3.022, 7.171, 11.783], [5.565, 2.726, 12.023], [3.263, 0.778, 7.426], [5.811, 3.364, 8.874], [2.887, 4.7, 10.531], [3.914, 7.117, 8.472], [10.159, 9.804, 7.31], [5.689, 1.463, 11.036], [6.037, 6.415, 6.487], [4.265, 3.652, 8.453], [0.411, 3.208, 12.786], [5.84, 1.868, 9.486], [1.579, 3.712, 8.534], [3.801, 5.901, 11.095], [0.844, 1.93, 6.153], [7.196, 6.24, 7.646], [6.655, 10.052, 5.295], [10.175, 5.834, 5.166], [1.81, 1.71, 11.086], [10.407, 5.575, 9.598], [2.39, 1.992, 6.716], [0.617, 7.752, 10.667], [2.853, 0.583, 10.558], [7.415, 8.677, 5.689], [8.792, 9.367, 11.726], [10.176, 3.074, 10.086], [3.106, 0.937, 9.012], [9.21, 0.554, 7.822], [8.287, 7.394, 8.064], [0.354, 2.39, 11.438], [6.299, 2.237, 5.431], [8.869, 8.301, 5.045], [1.785, 8.288, 11.647], [10.222, 1.77, 7.352], [7.428, 4.504, 12.429], [7.043, 0.597, 11.319], [6.049, 4.238, 11.698], [7.6, 8.695, 7.331], [8.9, 0.329, 9.381], [2.43, 9.941, 6.956], [8.181, 5.855, 12.96], [6.894, 0.385, 20.302], [7.225, 8.114, 19.361], [6.716, 5.686, 20.286], [6.794, 9.266, 23.937], [8.912, 4.721, 16.348], [7.728, 3.123, 16.611], [3.295, 9.269, 23.939], [2.824, 9.616, 16.604], [9.166, 6.842, 16.591], [7.781, 7.27, 15.323], [5.994, 2.923, 18.947], [5.04, 6.864, 21.935], [6.81, 5.584, 16.02], [4.824, 0.072, 14.961], [5.038, 2.866, 23.511], [10.292, 6.828, 23.896], [1.542, 9.588, 22.126], [3.292, 4.014, 23.948], [1.574, 6.858, 18.032], [6.789, 1.573, 23.882], [5.326, 10.543, 18.164], [3.292, 10.703, 22.406], [1.534, 1.618, 21.926], [6.794, 10.704, 22.409], [5.038, 1.613, 21.925], [7.111, 7.065, 13.207], [10.293, 0.208, 22.412], [10.294, 9.271, 23.944], [10.118, 0.377, 20.295], [5.043, 9.586, 22.12], [8.542, 1.617, 21.93], [5.044, 8.12, 23.516], [8.574, 9.688, 19.738], [5.235, 1.345, 19.729], [1.539, 2.866, 23.516], [10.025, 9.803, 13.35], [6.787, 4.015, 23.939], [1.497, 1.063, 19.719], [8.551, 6.439, 19.709], [3.554, 1.105, 16.056], [8.545, 8.12, 23.516], [4.825, 8.002, 18.022], [6.79, 5.454, 22.415], [3.291, 5.455, 22.421], [1.358, 7.4, 19.854], [8.906, 5.565, 14.339], [1.543, 8.122, 23.521], [10.29, 1.575, 23.886], [8.254, 10.182, 17.887], [10.37, 5.748, 20.334], [3.456, 0.394, 20.316], [10.292, 5.458, 22.422], [8.545, 6.866, 21.934], [3.446, 9.509, 18.553], [9.842, 8.126, 19.534], [3.202, 5.544, 20.287], [8.543, 4.34, 22.129], [8.546, 9.589, 22.123], [0.677, 2.626, 19.049], [3.292, 6.827, 23.892], [9.041, 8.801, 14.587], [3.288, 1.573, 23.877], [1.541, 4.341, 22.134], [6.795, 6.824, 23.886], [4.786, 6.563, 19.66], [3.325, 8.087, 20.017], [5.037, 4.337, 22.124], [8.54, 2.868, 23.516], [10.289, 4.017, 23.948], [5.918, 4.023, 17.195], [2.97, 1.289, 18.125], [1.538, 6.869, 21.938], [8.664, 5.001, 18.333], [1.463, 9.568, 19.033], [4.727, 2.799, 16.276], [0.534, 2.511, 14.558], [10.008, 0.906, 14.454], [2.157, 1.812, 14.936], [10.558, 3.724, 15.837], [8.706, 2.773, 19.579], [4.252, 8.052, 15.428], [10.732, 8.833, 16.87], [7.24, 0.807, 15.606], [2.163, 4.33, 17.961], [1.205, 8.674, 13.101], [6.447, 9.016, 17.919], [6.666, 8.676, 16.123], [4.705, 5.329, 18.052], [5.963, 8.423, 11.116]]}, "run_times": ["melt and quench of 2 cells with the learned potential PET-MAD, 64 runs (161 atoms): 2,061 to 5,702 s each on 4 vCPUs (AMD EPYC, Intel Xeon).", "r²SCAN relaxation, 128 runs (161 atoms): 118 to 1,322 s each on 16 vCPUs (AMD EPYC, Intel Xeon).", "HSE06 single point, 4 runs (161 atoms): 533 to 965 s each on 16 vCPUs (AMD EPYC, Intel Xeon)."]}